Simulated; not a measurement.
{"formula": "Hf3Pd3Sb4", "space_group": "I-43d", "property": "Mössbauer parameters", "of": {"nucleus": "121Sb"}, "method": {"name": "r²SCAN", "program": "dft", "known_error": "In our tests its isomer shifts missed 16 measured ones by 0.5 mm/s on average, and its quadrupole couplings missed 83 measured ones of various elements, three of them Sb's, by 10% in the median."}, "notes": ["The parameters are for atoms at rest. Velocities are for the γ ray of 37.13 keV. The coupling is eQVzz, for the ground level's tabulated quadrupole moment Q of −543 mb (Stone, IAEA, INDC(NDS)-0833, 2021).", "The isomer shift is against InSb, from the density at the nucleus by a straight line that is fitted to the measured shifts of 16 sites. In our tests that line put InSb itself at +0.47 mm/s, and not at zero. How well it ranks similar crystals hasn't been tested.", "Spin–orbit coupling is left out, which can move the gradients at and beside Hf and Sb. In our tests it moved some heavy elements' by next to nothing, and Bi's in Bi₂Se₃ by over half."], "caution": "The crystal's structure or ground state is in some doubt; see the notes after the results.", "values": {"sites": {"Sb": {"isomer_shift_mm_per_s": 1.23, "quadrupole_coupling_mm_per_s": 5.4, "Vzz_1e21_V_per_m2": -12.3, "asymmetry": 0, "Vzz_axis": "along ⟨111⟩"}}}, "structure": {"cell": {"a": 9.375}, "sites": [["Hf", "12a", 0.375, 0, 0.25], ["Pd", "12b", 0.875, 0, 0.25], ["Sb", "16c", 0.09, 0.09, 0.09]], "relaxed_in": "r²SCAN", "starting_structure": "a calculated one from the Alexandria database"}, "ground_state": {"method": "r²SCAN", "program": "dft", "energy_above_hull_meV_per_atom": 91, "magnetic_order": "none"}, "notes_on_the_results": {"notes": ["By Löwdin's projections, Sb's valence shell holds 1.56 s and 3.67 p electrons, of which the p orbital along the axis of Vzz holds 1.31 electrons, and the two across it 1.18 each on average. These counts move charge from anions to cations, so they compare only between sites with like neighbours, and to about 0.03 electron. In our tests an imbalance of under 0.2 electron followed the gradient poorly. In a few test crystals an s electron was worth about −19 mm/s of shift, and a p electron +1.", "The remaining notes are on the crystal's structure and ground state.", "Without spin–orbit coupling, a narrow gap in r²SCAN of a compound of Sb, Te, Hg or Tl can be too wide as well as too narrow."]}, "run_times": {"this_property": ["r²SCAN single point with electric field gradients (20 atoms, 5×5×5 k-mesh): 28 s on 4 vCPUs (Intel Xeon).", "r²SCAN single point (20 atoms, 5×5×5 k-mesh): 56 s on 4 vCPUs (Intel Xeon).", "Together these used 5.6 vCPU-minutes."]}}